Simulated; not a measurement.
{"material": "amorphous HfSiO₄", "defect": "W in place of Hf", "method": "These results are calculated by density functional theory, in the hybrid HSE06 unless a key names another functional. The film is modelled by 6 periodic cells, with no surface, which were chosen from 8 for a low energy, a wide gap and few dangling bonds. First the learned potential PET-MAD-S 1.6 quenched them from the melt at about 70 K/ps, with springs to keep hot anions from pairing. r²SCAN then aged each by keeping whichever of over 100 local disturbances lowered it, and r²SCAN+rVV10 relaxed it to zero stress. Plain r²SCAN then relaxed its atoms once more. Each site is a random Hf atom of a cell. The film only relaxes about the defect, and isn't melted or annealed with it, so an impurity that was there during growth may be bonded otherwise. Our plane-wave PAW DFT code relaxed each charge at fixed volume and spin, first in r²SCAN (500 eV) from distorted starts and from the neighbouring charges' structures, and then in HSE06 (450 eV) from the best of those, at Γ. Spin–orbit coupling and zero-point motion are left out. Charged cells have Kumagai and Oba's correction, and vertical levels that of Gake et al., both in our own code, with the film's dielectric constants from perturbation theory in r²SCAN, at Γ in one to three of its cells.", "known_error": "In our tests, mostly on vacancies, H and main-group guests in oxides and nitrides, a site's thermodynamic level in HSE06 moved by 0.05 eV in VASP at the same structures (root mean square), by 0.2 in a cell four times as large, and by 0.2 with 60% more starts, which moved a mean of six sites by 0.1. Most hardly moved, and a few by 1 eV or more. Those starts moved HSE06's vertical levels by 0.4 eV, and formation energies in both HSE06 and r²SCAN by 0.2, apart from two sites in Si₃N₄. Where we compared them, HSE06's gaps of such cells lay from about 1.5 eV under measured ones (SiO₂ and AlN) to about 1 over (Nb₂O₅), so whether a level near an edge is in a real film's gap isn't settled.", "check_against_measurements": "In HSE06, eleven vertical levels in amorphous oxides were 0.9 eV from measured absorption, photoemission and detrapping energies (root mean square), which misses our bar of 0.6, though an absorption also has the attraction that these leave out. The error in a change was 1.2 eV, against 2.1 for predicting none. HSE06's thermodynamic levels in two silicate glasses failed against redox potentials in melts: under 80% of pairs were in order, and changes were worse than predicting none. A melt compensates each charge and these cells don't, and the errors follow the defect's charge, by about 1 eV for each unit.", "definitions": "A level is the Fermi level at which two relaxed charges are equal in energy, whatever barrier lies between them. A vertical level keeps the atoms of its first charge, and has no attraction between electron and hole. Each method's edges are its own highest filled and lowest empty levels of the same cell with nothing added. They can be tail states, and they and the film's own traps can lie on the miscoordinated atoms that a fast quench leaves. U is the level at which a charge gains an electron less that at which it loses one. It is given only at sites where every carrier is on or beside the defect, and the spin on the W changes in both steps with no bond between anions made or broken, so its mean needn't be the difference of the mean levels. A carrier counts as spread if under about half of it lies in a sphere of 15 atoms' volume. So small a cell can't hold a shallow, hydrogen-like state. A state with no unpaired electron is spin-restricted. Each method has its own state of each charge, which is the lowest that it found, except that one with a spread carrier has to be 0.7 eV lower to count, and one with a carrier trapped elsewhere 0.5 eV. Charges that weren't tried can be lower, as the film itself can trap further carriers. A bond is any contact within 0.45 Å of the covalent radii's sum that no third atom bridges at over 80°. Formation energies have the Fermi level at the method's own valence edge, and exchange atoms with bcc W and hcp Hf. They leave out what the glass itself gained, where undoing the defect shows a gain. If the W held all the change, its formal valence would be the charge plus 4. An atom's spin or share is that in its Voronoi cell.", "charges_tried": ["+2", "+1", "0", "−1"], "site": "4 of 6", "place_angstrom": [5.71, 2.35, 0.66], "bonds_of_the_Hf_that_was_there_in_r2scan": "O at 1.96, O at 1.99, O at 2.00, O at 2.07, O at 2.18 Å", "the_host_cells_atoms_by_number_of_bonds_in_r2scan": {"Hf": {"5": 4, "6": 9, "7": 5}, "O": {"2": 37, "3": 33, "4": 2}, "Si": {"4": 18}}, "structure_before_relaxing_made_from_the_r2scan_host": {"lattice_angstrom": [[11.671, 0.136, -0.065], [0.136, 11.793, 0.113], [-0.066, 0.114, 11.023]], "positions_angstrom": {"Hf1": [11.41, 11.2, 8.56], "Hf2": [4.65, 9.94, 5.41], "Hf3": [6.62, 8.73, 2.95], "Hf4": [5.67, 0.86, 3.98], "Hf5": [9.27, 8.8, 1.05], "Hf6": [10.23, 3.2, 1.16], "Hf7": [3.83, 8.27, 1.97], "Hf8": [5.29, 6.45, 5.55], "Hf9": [5.61, 5.52, 9.22], "Hf10": [6.31, 8.98, 8.08], "Hf11": [10.28, 2.3, 8.36], "Hf12": [6.39, 11.01, 0.47], "Hf13": [8.24, 10.66, 5.15], "Hf14": [7.97, 11.83, 8.65], "Hf15": [9.15, 7.39, 5.7], "Hf16": [7.79, 4.68, 6.71], "Hf17": [9.25, 2.15, 4.93], "O18": [7.54, 10.64, 6.95], "O19": [0.67, 1.09, 8.43], "O20": [11.48, 3.58, 7.49], "O21": [1.17, 6.86, 9.68], "O22": [1.81, 2.32, 6.34], "O23": [0.93, 4.69, 5.54], "O24": [10.71, 7.82, 8.32], "O25": [3.38, 10.98, 4.02], "O26": [9.76, 3.53, 10.1], "O27": [8.96, 8.13, 10.3], "O28": [9.8, 1.26, 1.34], "O29": [9.29, 5.88, 3.7], "O30": [0.27, 10.84, 6.74], "O31": [4.72, 10.29, 7.57], "O32": [9.98, 5.2, 1.3], "O33": [6.14, 0.87, 2.03], "O34": [3.28, 0.73, 7.89], "O35": [2.2, 9.01, 2.75], "O36": [5.1, 0.8, 10.74], "O37": [0.75, 9.47, 9.25], "O38": [7.55, 3.04, 0.27], "O39": [1.28, 7.79, 7.23], "O40": [2.63, 3.85, 2.88], "O41": [7.49, 4.55, 8.91], "O42": [5.82, 8.44, 6.19], "O43": [0.48, 3.04, 1.47], "O44": [7.77, 3.82, 4.8], "O45": [8.24, 8.19, 7.69], "O46": [6.71, 10.28, 9.63], "O47": [8.19, 11.91, 10.83], "O48": [2.85, 3.02, 0.34], "O49": [10.01, 11.86, 4.85], "O50": [3.21, 7.4, 0.32], "O51": [4.95, 3.49, 9.88], "O52": [6.02, 0.78, 8.04], "O53": [11.15, 2.63, 5.03], "O54": [9.58, 10.19, 8.83], "O55": [1.72, 5.28, 0.78], "O56": [2.62, 9.2, 5.48], "O57": [9.0, 2.96, 6.75], "O58": [11.02, 7.04, 5.2], "O59": [4.76, 8.36, 3.94], "O60": [8.16, 2.05, 8.95], "O61": [5.77, 5.23, 7.15], "O62": [3.35, 5.34, 9.81], "O63": [4.64, 2.51, 4.15], "O64": [10.49, 0.72, 9.95], "O65": [5.55, 7.44, 8.97], "O66": [5.17, 9.63, 1.46], "O67": [9.67, 0.57, 7.51], "O68": [6.45, 5.68, 0.0], "O69": [5.45, 6.95, 2.13], "O70": [7.2, 4.95, 2.42], "O71": [1.85, 6.92, 4.72], "O72": [10.32, 10.45, 0.78], "O73": [4.59, 5.15, 4.21], "O74": [0.56, 10.4, 4.23], "O75": [7.75, 9.99, 1.79], "O76": [9.26, 3.27, 3.03], "O77": [0.17, 5.55, 3.18], "O78": [9.28, 5.81, 6.89], "O79": [6.27, 10.54, 4.17], "O80": [7.31, 6.32, 5.37], "O81": [7.77, 7.42, 1.72], "O82": [2.49, 3.04, 8.75], "O83": [10.49, 7.73, 2.14], "O84": [10.0, 9.55, 5.61], "O85": [8.04, 8.71, 4.37], "O86": [7.51, 0.94, 4.7], "O87": [4.97, 3.69, 1.9], "O88": [4.8, 0.22, 5.76], "O89": [3.67, 6.99, 6.59], "Si90": [9.37, 8.56, 8.81], "Si91": [6.72, 6.18, 1.47], "Si92": [3.33, 3.66, 9.94], "Si93": [0.61, 7.98, 8.66], "Si94": [10.43, 6.18, 2.49], "Si95": [9.82, 11.92, 0.34], "Si96": [11.12, 10.73, 5.34], "Si97": [4.7, 0.16, 7.4], "Si98": [4.22, 3.85, 3.33], "Si99": [2.11, 9.98, 4.02], "Si100": [0.49, 3.26, 6.1], "Si101": [2.05, 1.76, 7.84], "Si102": [0.53, 5.99, 4.7], "Si103": [2.3, 6.34, 10.68], "Si104": [8.12, 3.38, 9.85], "Si105": [1.89, 3.8, 1.45], "Si106": [8.33, 4.56, 3.47], "Si107": [2.34, 7.66, 6.06], "W108": [5.71, 2.35, 0.66]}}, "gap_in_hse06_ev": 5.93, "gap_in_r2scan_ev": 4.77, "levels": [{"charges": "+2/+1", "above_valence_edge_in_hse06_ev": 2.42, "below_conduction_edge_in_hse06_ev": 3.52, "above_valence_edge_in_r2scan_ev": 1.78}, {"charges": "+1/0", "above_valence_edge_in_hse06_ev": 3.78, "below_conduction_edge_in_hse06_ev": 2.16, "above_valence_edge_in_r2scan_ev": 3.05}, {"charges": "0/−1", "above_valence_edge_in_hse06_ev": 4.88, "below_conduction_edge_in_hse06_ev": 1.05, "above_valence_edge_in_r2scan_ev": 4.05}], "vertical_levels": [{"from_charge": "+2", "to_charge": "+1", "above_valence_edge_in_hse06_ev": 3.75, "below_conduction_edge_in_hse06_ev": 2.18}, {"from_charge": "+1", "to_charge": "+2", "above_valence_edge_in_hse06_ev": 0.97, "below_conduction_edge_in_hse06_ev": 4.97}, {"from_charge": "+1", "to_charge": "0", "above_valence_edge_in_hse06_ev": 4.99, "below_conduction_edge_in_hse06_ev": 0.95}, {"from_charge": "0", "to_charge": "+1", "above_valence_edge_in_hse06_ev": 2.48, "below_conduction_edge_in_hse06_ev": 3.45}, {"from_charge": "−1", "to_charge": "0", "above_valence_edge_in_hse06_ev": 3.3, "below_conduction_edge_in_hse06_ev": 2.63}], "u_by_charge_in_hse06_ev": {"+1": 1.36, "0": 1.11}, "states_in_hse06": [{"charge": "+2", "unpaired_electrons": 0, "lowest_of_the_charges_tried_at_fermi_levels": "below 2.42 eV", "formation_energy_in_r2scan_ev": 1.3, "correction_included_in_hse06_ev": 0.56, "bonds_of_the_added_W": "O at 1.78, O at 1.79, O at 1.81, O at 1.83, O at 2.10 Å", "unpaired_electrons_tried_in_either_method": [0], "starts": {"HSE06": 1, "r²SCAN": 7}, "largest_force_ev_per_angstrom": 0.018, "relaxed_positions_of_atoms_that_moved_over_0.15_angstrom": {"Hf4": [5.73, 0.99, 4.25], "Hf12": [6.45, 10.81, 0.27], "O21": [1.27, 6.83, 9.57], "O25": [3.33, 11.1, 4.12], "O33": [6.47, 1.6, 2.35], "O34": [3.24, 0.6, 7.98], "O35": [2.22, 9.18, 2.67], "O36": [5.23, 0.97, 11.26], "O46": [6.74, 10.12, 9.57], "O51": [5.0, 3.39, 10.18], "O52": [5.95, 0.63, 8.31], "O55": [1.6, 5.21, 0.69], "O59": [4.72, 8.61, 3.8], "O66": [5.14, 9.64, 1.29], "O75": [7.68, 9.99, 1.64], "O79": [6.27, 10.72, 4.11], "O82": [2.64, 2.93, 8.83], "O86": [7.54, 1.0, 4.95], "O88": [4.84, 0.29, 5.89], "Si92": [3.38, 3.56, 10.08], "W108": [5.87, 2.42, 0.9]}}, {"charge": "+1", "unpaired_electrons": 1, "carriers": "on or beside the defect", "lowest_of_the_charges_tried_at_fermi_levels": "above 2.42 eV and below 3.78 eV", "formation_energy_in_r2scan_ev": 3.09, "correction_included_in_hse06_ev": 0.11, "bonds_of_the_added_W": "O at 1.80, O at 1.84, O at 1.90, O at 2.00, O at 2.09 Å", "atoms_with_most_spin": [{"atom": "W108", "spin": 0.75}], "unpaired_electrons_tried_in_either_method": [1], "starts": {"HSE06": 1, "r²SCAN": 7}, "largest_force_ev_per_angstrom": 0.021, "relaxed_positions_of_atoms_that_moved_over_0.15_angstrom": {"O38": [7.36, 2.93, 0.23], "O87": [5.03, 3.49, 1.89]}}, {"charge": "0", "unpaired_electrons": 2, "carriers": "on or beside the defect", "lowest_of_the_charges_tried_at_fermi_levels": "above 3.78 eV and below 4.88 eV", "formation_energy_in_r2scan_ev": 6.14, "bonds_of_the_added_W": "O at 1.89, O at 1.92, O at 1.93, O at 2.09, O at 2.17 Å", "atoms_with_most_spin": [{"atom": "W108", "spin": 1.49}, {"atom": "O33", "spin": 0.1, "from_the_added_atom_angstrom": 2.1, "bonds": "Hf at 2.00, W at 2.09, Hf at 2.24 Å"}], "other_minima": [{"uncorrected_energy_over_this_in_hse06_ev": 0.35, "unpaired_electrons": 0}], "unpaired_electrons_tried_in_either_method": [0, 2], "starts": {"HSE06": 2, "r²SCAN": 14}, "largest_force_ev_per_angstrom": 0.021}, {"charge": "−1", "unpaired_electrons": 3, "carriers": "on or beside the defect", "lowest_of_the_charges_tried_at_fermi_levels": "above 4.88 eV", "formation_energy_in_r2scan_ev": 10.19, "correction_included_in_hse06_ev": 0.26, "bonds_of_the_added_W": "O at 1.92, O at 2.08, O at 2.10, O at 2.17, O at 2.19 Å", "atoms_with_most_spin": [{"atom": "W108", "spin": 2.23}, {"atom": "O87", "spin": 0.14, "from_the_added_atom_angstrom": 2.1, "bonds": "Si at 1.61, W at 2.08 Å"}, {"atom": "O38", "spin": 0.13, "from_the_added_atom_angstrom": 2.2, "bonds": "Si at 1.59, W at 2.17, Hf at 2.61 Å"}, {"atom": "O33", "spin": 0.12, "from_the_added_atom_angstrom": 2.1, "bonds": "Hf at 1.99, W at 2.10, Hf at 2.16 Å"}], "other_minima": [{"uncorrected_energy_over_this_in_hse06_ev": 0.15, "unpaired_electrons": 1}, {"uncorrected_energy_over_this_in_hse06_ev": 0.4, "unpaired_electrons": 1}], "unpaired_electrons_tried_in_either_method": [1, 3], "starts": {"HSE06": 3, "r²SCAN": 12}, "largest_force_ev_per_angstrom": 0.046, "relaxed_positions_of_atoms_that_moved_over_0.15_angstrom": {"O33": [6.19, 0.69, 1.96], "O38": [7.63, 3.14, 0.41], "O48": [2.67, 3.03, 0.29], "O63": [4.72, 2.55, 3.94], "O87": [5.02, 3.86, 1.71], "Si98": [4.29, 3.9, 3.15]}}]}